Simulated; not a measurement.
{"material": "A free film of polar orthorhombic (Pca2₁) ZrO2 with (111) faces, 5 layers of cations thick, at its crystal's own lattice, with 1 × (3 O replaced by 2 N) on each face of the cell", "series": ["A free film of polar orthorhombic (Pca2₁) ZrO2 with (111) faces, 5 layers of cations thick, at its crystal's own lattice, with both faces ended alike. What changes is the ending.", "A free film of a compound in the phase polar orthorhombic (Pca2₁) with (111) faces, 5 layers of cations thick, at its crystal's own lattice, with 1 × (3 O replaced by 2 N) on each face of the cell. What changes is the compound.", "A free film of ZrO2 with faces that come from the fluorite cube's {111}, 5 layers of cations thick, at its crystal's own lattice, with 1 × (3 O replaced by 2 N) on each face of the cell. What changes is the phase and its face."], "method": "Plane-wave PAW DFT in VASP 6.6.1, with static nuclei and a 600 eV cutoff, on a neutral periodic film of Zr20O34N4 with 14 Å of vacuum and a dipole correction. It was cut from the crystal's r²SCAN+rVV10 structure (indexed on a cell of 5.273, 5.062 and 5.085 Å at 90.0°, 90.0° and 90.0°), with a face of 7.175 × 7.310 Å at 60.8°. Energies are on a 1×2 k-mesh that is shifted off Γ. Levels are on a 2×2 one with Γ, which can miss a band's edge, and so are HSE06's energies, as differences from r²SCAN+rVV10's. One-shot HSE06 is HSE06's energy and levels on r²SCAN+rVV10's orbitals, without self-consistency. There is no vibrational energy, substrate or electrode. The learned potential PET-MAD, with an electrostatic term of ours, relaxed 1098 arrangements of a face on 1 cut of the crystal, with the inside held, and then 48 whole films. It also relaxed 8 starts made from the forms that like films take at another thickness or strain, in a smaller cell or in a like compound. This film comes from such a start. With steps from PET-MAD, r²SCAN+rVV10 relaxed 8 structures, and this is the lowest that keeps the phase. The others ended +0.29, +0.50, +0.56, +0.58, +0.85, +0.87 and +0.92 eV from it. No larger cell was searched, and no other phase unless this film or a like one fell into it. Every atom was free, with no symmetry. The other functionals' values are single points on that structure and on its crystal's. By our own marks, a film keeps its phase if at most a twentieth of its middle layers' bonds break, as few are new, and as vectors they lie within 0.35 Å of the crystal's on average. A bond that moves by over 1.2 Å counts as broken.", "known_errors": ["We have no measured energy for this sort of ending.", "The crystals' ionisation energies in HSE06, one-shot or self-consistent, against 9 from photoemission on oxides and GaN: 7% off on average (our mark is 10%), and 3 are too large in size; the changes between them are 71% off (mark 50%), and 24 of 27 go the right way. This missed our marks.", "A search with twice the effort, from another seed, found a lower form, by over 0.02 J/m², in 3 of 34 films with an ending or moved ions that keep their phase. The largest gain was 0.09 J/m², or 8% of their mean surface energy.", "The records give the forms so found, but a film with no such start may have missed as much.", "In PBEsol, Quantum ESPRESSO's energies for each area differ from VASP's by 1.1% on average, in 82 of our bare films.", "On average over the 319 of our bare ZrO2 films that had both, one-shot HSE06 differs from self-consistent HSE06 by 0.2% in the energy for each area, +0.05 eV (+0.6%) in the ionisation energy and +0.12 eV (+2.4%) in the gap."], "doubts": ["Some of these results are doubtful; see the notes after them."], "thickness_at_the_crystal's_density_nm": 1.48, "r²SCAN+rVV10_phase": "Of the 53 bonds that its middle has as cut, it has broken 0, and it has made 0 new. As vectors they lie 0.20 Å from the crystal's. The coordination there is 6.4. So it keeps its phase.", "energies": {"about": "The film's energy over that of its crystal and the gases, for the area of its two faces, so it's their mean. The cell takes up 4 NH3 and gives off 6 H2O, as free molecules at 0 K.", "excess_energy_J_per_m2": {"r²SCAN+rVV10": 3.319, "r²SCAN": 3.046, "PBEsol": 2.813, "LDA": 3.196, "one-shot HSE06": 2.794, "spread_as_percent_of_the_main_value": 16}, "the_compound's_usual_phase": "monoclinic (P2₁/c)", "the_film's_energy_over_that_phase's_crystal_and_the_gases_meV_per_cation": {"r²SCAN+rVV10": 982.7, "r²SCAN": 919.9, "PBEsol": 855.8, "LDA": 952.8, "one-shot HSE06": 860.3}, "its_own_crystal's_part_of_that_meV_per_cation": {"r²SCAN+rVV10": 34.8, "r²SCAN": 50.0, "PBEsol": 52.3, "LDA": 40.1, "one-shot HSE06": 62.4}, "coverage": "2.19 × (3 O replaced by 2 N) per nm²", "energy_of_the_change_from_the_bare_film_eV": {"for": "each (3 O replaced by 2 N)", "r²SCAN+rVV10": 4.942, "r²SCAN": 4.848, "PBEsol": 4.348, "LDA": 4.746, "one-shot HSE06": 4.423, "methods_agree_on_the_sign": "yes"}}, "r²SCAN+rVV10_stress": {"about": "The film's stress beyond its crystal's, as the mean of its two faces. It's positive where a face would shrink, and x is along the cell's first axis.", "excess_stress_N_per_m": {"xx": 3.84, "yy": 1.78, "xy": -0.35}}, "r²SCAN+rVV10_polarisation": {"the_crystal's_bound_charge_by_formal_charges": "0.91 e on each face of the cell (32 μC/cm²), positive on the bottom", "cations'_mean_shift_against_the_anions_along_x_y_and_the_normal_A": {"in_the_crystal": [0.205, -0.115, -0.169], "in_the_film's_middle": [0.177, -0.061, -0.042]}, "about_that_shift": "The film's is the crystal's, plus the mean change in each middle cation's offset from the centre of the 8 anions that are its nearest in the unstrained crystal. ", "that_shift_in_the_middle_along_the_crystal's_as_percent_of_it": 60}, "levels_eV": {"the_top's_vacuum_over_the_bottom's": {"r²SCAN+rVV10": 1.06, "r²SCAN": 1.06, "PBEsol": 0.96, "LDA": 0.96}, "about_the_edges": "Against the vacuum beside each face. The film's own edges are its last filled and first empty levels, wherever in the film they lie. The crystal's edges are those of the bulk, placed by the mean potential at the middle layers' cations, so they leave out surface states and confinement.", "the_film's_own_edges": {"r²SCAN+rVV10": {"top": {"ionisation_energy": 6.02, "electron_affinity": 3.14}, "bottom": {"ionisation_energy": 4.96, "electron_affinity": 2.08}, "gap": 2.88}, "one-shot HSE06": {"top": {"ionisation_energy": 6.61, "electron_affinity": 2.71}, "bottom": {"ionisation_energy": 5.55, "electron_affinity": 1.65}, "gap": 3.9}}, "the_crystal's_edges": {"r²SCAN+rVV10": {"top": {"ionisation_energy": 7.04, "electron_affinity": 2.66}, "bottom": {"ionisation_energy": 5.98, "electron_affinity": 1.6}, "gap": 4.39}, "one-shot HSE06": {"top": {"ionisation_energy": 7.79, "electron_affinity": 2.19}, "bottom": {"ionisation_energy": 6.73, "electron_affinity": 1.12}, "gap": 5.6}}, "change_in_the_crystal's_ionisation_energy_from_the_bare_film_as_the_faces'_mean": {"r²SCAN+rVV10": -0.93, "one-shot HSE06": -0.93, "methods_agree_on_the_sign": "yes"}}, "r²SCAN+rVV10_structure": {"about": "Coordinations are Hoppe's effective ones, with their weighted bond lengths. An anion's charge is Bader's, with its hydrogens'. A face's anions are those down to 1.2 Å under its outer layer of cations.", "space_group_within_0.05_A": "P1", "its_cut_leaves_two_like_faces": false, "the_crystal": {"coordination": 6.8, "bond_A": 2.148, "bader_charge_e": 2.68, "anions": ["4 O on 3 cations at 2.12 Å, -1.33 e", "4 O on 4 cations at 2.19 Å, -1.35 e"]}, "layers_of_cations_from_the_top": {"coordination": [5.5, 6.5, 6.4, 6.4, 5.4], "bond_A": [2.126, 2.159, 2.131, 2.17, 2.102], "bader_charge_e": [2.59, 2.63, 2.68, 2.62, 2.59]}, "spacings_between_them_A": [2.881, 3.003, 3.018, 2.863], "their_changes_from_the_crystal's_percent": [-2.9, 1.2, 1.7, -3.5], "each_face's_anions_and_any_foreign_ones_inside": {"top": ["1 N on 4 cations at 2.16 Å, -1.70 e", "1 O on 2 cations at 2.01 Å, -1.31 e", "3 O on 3 cations at 2.20 Å, -1.35 e", "2 O on 4 cations at 2.18 Å, -1.36 e"], "bottom": ["1 O on 2 cations at 2.00 Å, -1.30 e", "4 O on 3 cations at 2.18 Å, -1.36 e", "2 O on 4 cations at 2.16 Å, -1.35 e"], "inside": ["3 N on 4 cations at 2.17 Å, -1.67 e"]}, "cell_A": [[7.175, 0.0, 0.0], [3.572, 6.378, 0.0], [0.0, 0.0, 27.5]], "fractional_positions": {"O": "0.8053 0.3564 0.7450; 0.2402 0.4774 0.7405; 0.8296 0.8463 0.7359; 0.2746 0.8572 0.7318; 0.6495 0.6766 0.6895; 0.1360 0.2104 0.6849; 0.9792 0.9512 0.6451; 0.4123 0.6012 0.6379; 0.9841 0.5586 0.6368; 0.8166 0.3306 0.6032; 0.3319 0.3504 0.5829; 0.7999 0.8629 0.5713; 0.2024 0.9347 0.5678; 0.5964 0.6356 0.5388; 0.0820 0.3017 0.5271; 0.1431 0.6692 0.5207; 0.6451 0.2220 0.5205; 0.4779 0.0068 0.4889; 0.9970 0.0307 0.4722; 0.8674 0.6150 0.4642; 0.4517 0.5592 0.4616; 0.2749 0.3278 0.4282; 0.8045 0.3575 0.4174; 0.7604 0.9585 0.4150; 0.2938 0.9021 0.4079; 0.1302 0.6862 0.3622; 0.5696 0.2749 0.3600; 0.9207 0.0379 0.3111; 0.4484 0.5763 0.3057; 0.4917 0.0452 0.3030; 0.2701 0.4001 0.2611; 0.8015 0.3870 0.2601; 0.8640 0.7483 0.2554; 0.2725 0.9014 0.2550", "Zr": "0.9636 0.5165 0.7156; 0.9462 0.0402 0.7155; 0.4803 0.5176 0.7128; 0.4729 0.0008 0.7026; 0.6508 0.1616 0.6126; 0.6629 0.6730 0.6103; 0.1510 0.2047 0.6065; 0.1407 0.6981 0.5982; 0.3272 0.3520 0.5010; 0.3136 0.8501 0.4984; 0.7992 0.3823 0.4957; 0.8114 0.8952 0.4957; 0.9706 0.5341 0.3939; 0.9680 0.0579 0.3888; 0.4804 0.5745 0.3873; 0.4588 0.0583 0.3818; 0.5975 0.2672 0.2880; 0.1234 0.7348 0.2850; 0.6147 0.7303 0.2829; 0.1267 0.2155 0.2795", "N": "0.6015 0.2099 0.6863; 0.4727 0.9883 0.6300; 0.6644 0.7033 0.3578; 0.1105 0.2512 0.3510"}}, "notes_on_the_results": {"doubts": ["By formal charges, the crystal's polarisation and any moved ions leave over 11 μC/cm² on each face. So its energy and stress include those of the field and the changed polarisation throughout it, and aren't its faces' own."]}, "run_times": ["a crystal's r²SCAN+rVV10 relaxation in VASP, with steps from PET-MAD, 10 runs (12 to 24 atoms): 274 to 1,537 s each on 16 vCPUs (AMD EPYC, Intel Xeon).", "a search of the faces with the learned potential PET-MAD, 5 runs (58 to 60 atoms): 288 to 820 s each on 16 vCPUs (AMD EPYC, Intel Xeon).", "a film's r²SCAN+rVV10 relaxation in VASP, with steps from PET-MAD, 11 runs (58 to 60 atoms): 636 to 2,165 s each on 16 vCPUs (AMD EPYC, Intel Xeon).", "relaxations with the learned potential PET-MAD, 3 runs (58 to 60 atoms): 62 to 103 s each on 8 vCPUs (AMD EPYC, Intel Xeon).", "a film's single points in VASP, in r²SCAN+rVV10, r²SCAN, PBEsol and the LDA, with Bader's charges by critic2, 2 runs (58 to 60 atoms): 1,386 to 2,123 s each on 16 vCPUs (AMD EPYC).", "a film's one-shot HSE06 single point in VASP, after one in r²SCAN+rVV10, 2 runs (58 to 60 atoms): 1,203 to 1,367 s each on 16 vCPUs (AMD EPYC).", "a crystal's single points in VASP, in r²SCAN+rVV10, r²SCAN, PBEsol and the LDA, with Bader's charges by critic2 (12 atoms): 209 s on 8 vCPUs (Intel Xeon).", "a crystal's one-shot HSE06 single point in VASP, after one in r²SCAN+rVV10, 3 runs (12 atoms): 171 to 297 s each on 8 vCPUs (AMD EPYC).", "a crystal's single points in VASP, in r²SCAN+rVV10, r²SCAN, PBEsol and the LDA, with Bader's charges by critic2, 2 runs (12 atoms): 179 to 240 s each on 16 vCPUs (AMD EPYC).", "a crystal's r²SCAN+rVV10 relaxation in VASP, with steps from PET-MAD, 2 runs (12 atoms): 330 to 446 s each on 8 vCPUs (Intel Xeon).", "a molecule's r²SCAN+rVV10 relaxation in VASP, and its single points in the other functionals, 2 runs (3 to 4 atoms): 344 to 457 s each on 16 vCPUs (AMD EPYC, Intel Xeon)."]}